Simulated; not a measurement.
{"formula": "Ge0.5Ti0.5O2", "space_group": "P4_2/mnm", "property": "random alloy", "of": {"alloy": "Ge1-xTixO2", "x": 0.5}, "method": {"name": "r²SCAN on a special quasirandom cell of 126 atoms, at 0 K and without the entropy of mixing; the gap is HSE06's without spin–orbit coupling, self-consistent on one k-point, plus what a dense mesh adds in the end members, and with degenerate band edges averaged", "program": "The DFT code, and icet 4.0 for the arrangement", "known_error": "In our tests on 25 oxides of early transition metals to which it gave 2 to 4 eV, HSE06 missed the measured gap, mostly an edge of absorption, by 0.4 eV on average, and was usually too wide."}, "notes": ["The distances are means over each shared site's 6 nearest atoms.", "The formation energy is relative to ω-Ti (lower in r²SCAN than its usual form), diamond Ge and O₂ molecules.", "The TiO₂ on the hull lies 14 meV per atom below its usual form, which is in space group P4_2/mnm (COD 9001681)."], "caution": "Some of these results are doubtful; see the notes after them.", "structure": {"cell": {"a": 4.501, "c": 2.924}, "sites": [[{"Ge": 0.5, "Ti": 0.5}, "2a", 0, 0, 0], ["O", "4f", 0.3052, 0.3052, 0]], "relaxed_in": "r²SCAN", "starting_structure": "one between the relaxed GeO2 and TiO2, both begun in the structure of GeO2, which is a measured one from the Crystallography Open Database"}, "values": {"band_gap_eV": 3.33, "band_gap_with_spin_orbit_eV": 3.33, "gap_type": null, "bowing_at_this_x_eV": null, "end_members_gaps_in_this_structure_eV": {"GeO2": 3.74, "TiO2": 3.38}, "mixing_energy_meV_per_atom": 24.8, "interaction_parameter_eV_per_shared_site": 0.298, "formation_energy_eV_per_atom": -2.54, "density_g_per_cm3": 5.17, "volume_Å3_per_atom": 9.87, "volume_above_vegards_law_percent": 0.3, "mean_nearest_neighbour_distances_Å": {"Ge–O": 1.9, "Ti–O": 1.95}}, "ground_state": {"method": "r²SCAN", "program": "dft", "energy_above_hull_meV_per_atom": 32}, "notes_on_the_results": {"notes": ["The conduction bottom has only 38% of its weight at Γ, unlike an end member's, so the gap counts as neither direct nor indirect. It may be narrower in a larger cell.", "The bowing has no value, since a band edge is unlike the end members'. Taken as they stand, the gaps would give 0.93 eV.", "By a learned potential, TiO2 would distort in this structure and gain 1 meV per atom. Its energy and volume leave that out, while the alloy's cell was free to distort, so the mixing energy may be too low, and the departure from Vegard's law may be the distortion's.", "Among measured and predicted phases the hull is of GeO2 (P4_2/mnm) and TiO2 (I4_1/amd), and lies 7 meV per atom below the end members in this structure, from which the mixing energy is taken.", "The structure is the supercell's average, in GeO2's symmetry, and the atoms lie up to 0.09 Å from its sites. A learned potential took the relaxation's first steps, and DFT finished it.", "Another structure of this formula, one from Alexandria in space group I-4m2, lies 25 meV per atom above the crystal."]}, "run_times": {"this_property": ["r²SCAN single point, 7 runs (6 atoms): from 2 s (576 k-points) to 11 s (175 k-points, spin-polarised) on 4 vCPUs, summing to 41 s.", "r²SCAN relaxation, 4 runs (6 atoms): from 3 s (90 k-points, 2 steps) to 16 s (72 k-points, 7 steps) on 4 vCPUs (AMD EPYC), summing to 30 s.", "r²SCAN relaxation (126 atoms, 2×2×2 k-mesh, 9 steps): 16 min on 16 vCPUs (AMD EPYC).", "r²SCAN single point with band energies, 6 runs (6 atoms): from 1 s (160 k-points, bands at 3 k-points) to 5 s (160 k-points, bands at 118 k-points) on 4 vCPUs, summing to 19 s.", "r²SCAN single point with band energies (126 atoms, 1 k-point, bands at 1 k-point): 46 s on 16 vCPUs (AMD EPYC).", "The learned potential PET-MAD, first guess at the structure, which DFT may not use (6 atoms): 14 s on 4 vCPUs (Intel Xeon).", "The learned potential PET-MAD, relaxations of the shaken end members, with the choice of their supercell (126 atoms): 78 s on 4 vCPUs (Intel Xeon).", "HSE06 single point with band energies, 4 runs (6 atoms, bands at 4 k-points): from 18 s (200 k-points) to 26 s (21 k-points) on 16 vCPUs, summing to 87 s.", "icet and the learned potential PET-MAD, search for a special quasirandom structure, and its relaxation to start DFT from (126 atoms): 70 s on 4 vCPUs (AMD EPYC).", "r²SCAN+SOC single point with band energies, 2 runs (6 atoms, 21 k-points, bands at 4 k-points): 7 to 9 s each on 4 vCPUs (AMD EPYC).", "HSE06 single point with unfolded bands (126 atoms, 1 k-point, bands at 1 k-point): 19 min on 16 vCPUs (Intel Xeon).", "Together these used 10 vCPU-hours.", "Its runs, timed or not, include those on its pure end members."]}}